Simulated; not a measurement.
{"formula": "La2Ni4CuSn3", "space_group": "P-4m2", "property": "Mössbauer parameters", "of": {"nucleus": "119Sn"}, "method": {"name": "r²SCAN", "program": "dft", "known_error": "In our tests its isomer shifts missed 27 measured ones by 0.12 mm/s on average, and its splittings were typically a quarter off, and too large for tin(II)."}, "notes": ["The parameters are for atoms at rest. Velocities are for the γ ray of 23.87 keV. The splitting has the sign of eQVzz, for the excited level's tabulated quadrupole moment Q of −132 mb (Stone, IAEA, INDC(NDS)-0833, 2021). A site's number counts its element's sites in the structure's order.", "The isomer shift is against CaSnO₃ or SnO₂, from the density at the nucleus by a straight line that is fitted to the measured shifts of 27 sites. How well it ranks similar crystals hasn't been tested.", "Spin–orbit coupling is left out, which can move the gradients at and beside Sn. In our tests it moved some heavy elements' by next to nothing, and Bi's in Bi₂Se₃ by over half.", "Where the asymmetry is near 1, the signs and Vzz's axis say little."], "structure": {"cell": {"a": 4.409, "c": 9.988}, "sites": [["La", "2g", 0, 0.5, 0.2522], ["Ni", "1a", 0, 0, 0], ["Ni", "1b", 0.5, 0.5, 0], ["Ni", "2g", 0, 0.5, 0.6207], ["Cu", "1c", 0.5, 0.5, 0.5], ["Sn", "1d", 0, 0, 0.5], ["Sn", "2g", 0, 0.5, 0.8733]], "relaxed_in": "r²SCAN", "starting_structure": "a calculated one from the Alexandria database"}, "values": {"sites": {"Sn1": {"isomer_shift_mm_per_s": 1.73, "quadrupole_splitting_mm_per_s": 0.33, "Vzz_1e21_V_per_m2": -3.99, "asymmetry": 0, "Vzz_axis": "along c"}, "Sn2": {"isomer_shift_mm_per_s": 1.7, "quadrupole_splitting_mm_per_s": 0.08, "Vzz_1e21_V_per_m2": 0.81, "asymmetry": 0.99}}, "mean_isomer_shift_mm_per_s": 1.71}, "ground_state": {"method": "r²SCAN", "program": "dft", "energy_above_hull_meV_per_atom": 48, "magnetic_order": "none"}, "notes_on_the_results": {"notes": ["At Sn2 the asymmetry is so near 1 that the quadrupole splitting and Vzz have no sign.", "By Löwdin's projections, Sn1's valence shell holds 1.42 s and 3.22 p electrons, of which the p orbital along the axis of Vzz holds 1.05 electrons, and the two across it 1.08 each on average; Sn2's valence shell holds 1.41 s and 3.13 p electrons, of which the p orbital along the axis of Vzz holds 1.03 electrons, and the two across it 1.05 each on average. These counts move charge from anions to cations, so they compare only between sites with like neighbours, and to about 0.03 electron. In our tests an imbalance of under 0.2 electron followed the gradient poorly. In a few test crystals an s electron was worth about +3.6 mm/s of shift, and a p electron −0.4."]}, "run_times": {"this_property": ["r²SCAN single point with electric field gradients (10 atoms, 2,028 k-points): 1.9 min on 16 vCPUs (Intel Xeon).", "r²SCAN single point with electric field gradients (10 atoms, 968 k-points): 2.3 min on 4 vCPUs (Intel Xeon).", "r²SCAN single point (10 atoms, 486 k-points): 2.1 min on 4 vCPUs (Intel Xeon).", "Together these used 48 vCPU-minutes."]}}